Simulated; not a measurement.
{"formula": "La2Ag5Cl12", "space_group": "P-1", "property": "Bader charges", "method": {"name": "r²SCAN+rVV10, with Bader's analysis of the density", "program": "our DFT code", "known_error": "In our tests on over 100 crystals, our DFT code's and VASP's mean charges of an element differed by 0.01 e in the median, and by about 0.3 e at most, in perchlorates, where our DFT code's match a calculation with all the electrons."}, "notes": ["Sites are numbered by element in the order of the structure's list, and are given only where an element's atoms differ by 0.05 e or more.", "A Bader charge is not an oxidation state: in a salt it's usually smaller, and in an alloy it also counts how the atoms share the space.", "Our own script averages the atoms' charges, and gives any maximum of the density on a bond between two like atoms of a non-metal or metalloid to those atoms.", "Electrons between the atoms, as in an electride, count as an atom's unless the density has a maximum there."], "caution": "The crystal's structure or ground state is in some doubt; see the notes after the results.", "values": {"mean_charges_e": {"Ag": 0.67, "La": 2.13, "Cl": -0.63}, "charges_of_unlike_sites_e": {"Ag1": 0.72, "Ag2": 0.69, "Ag3": 0.63, "Cl1": -0.66, "Cl2": -0.51, "Cl3": -0.64, "Cl4": -0.7, "Cl5": -0.59, "Cl6": -0.7}, "mean_basin_volumes_Å3": {"Ag": 18.2, "La": 20.3, "Cl": 27.2}}, "structure": {"cell": {"a": 7.317, "b": 7.571, "c": 10.757, "alpha": 79.06, "beta": 53.77, "gamma": 73.86}, "sites": [["Ag", "1a", 0, 0, 0], ["Ag", "2i", 0.2127, 0.4133, 0.1373], ["Ag", "2i", 0.2989, 0.8981, 0.1389], ["La", "2i", 0.3821, 0.2992, 0.4297], ["Cl", "2i", 0.1596, 0.6197, 0.3355], ["Cl", "2i", 0.2557, 0.193, 0.9675], ["Cl", "2i", 0.1922, 0.1303, 0.3372], ["Cl", "2i", 0.2429, 1.0144, 0.6703], ["Cl", "2i", 0.3122, 0.6902, -0.0625], ["Cl", "2i", 0.2665, 0.4994, 0.6777]], "relaxed_in": "r²SCAN+rVV10", "starting_structure": "a calculated one from the Alexandria database"}, "ground_state": {"method": "r²SCAN+rVV10", "program": "our DFT code", "energy_above_hull_meV_per_atom": 49, "magnetic_order": "none"}, "notes_on_the_results": {"notes": ["The remaining notes are on the crystal's structure and ground state.", "The crystal's relaxation moved far from the starting structure.", "By the formula's charges, there are holes on its Ag or its anions, which r²SCAN+rVV10 may spread too far. So the real crystal may have moments or a gap, as most other salts with such holes do in our calculations."]}, "run_times": {"this_property": ["Our DFT code, r²SCAN+rVV10 single point with Bader charges (19 atoms, 210 k-points): 63 s on 16 vCPUs (Intel Xeon)."]}}